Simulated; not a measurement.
{"formula": "YHf3Fe8", "space_group": "R3m", "property": "electric field gradients and quadrupole couplings", "method": {"name": "r²SCAN", "program": "dft", "known_error": "In our tests on 74 crystals, none a known magnet or with a U, 83 quadrupole couplings lay typically 10% from the measured ones, but small ones can be far off, and in four salts with nearly degenerate d orbitals Fe's Mössbauer splittings were mostly 1.6 to 3 times too large."}, "notes": ["The gradients are for atoms at rest. Vzz is the tensor's principal value of largest size. A coupling is the size of eQVzz/h, for the isotope's tabulated quadrupole moment Q (Stone, IAEA, INDC(NDS)-0833, 2021). A site's number counts its element's sites in the structure's order.", "Spin–orbit coupling is left out, which can move the gradients at and beside Hf. In our tests it moved some heavy elements' by next to nothing, and Bi's in Bi₂Se₃ by over half.", "The gradients are those of the magnetic state, whose order, uneven filling of the orbitals or slight distortion can give a site a gradient or an asymmetry that the structure's symmetry forbids. Where it makes a site's atoms differ, the largest is given. An NQR line leaves out the hyperfine field of that order, which would split it.", "The remaining notes are on the crystal's structure and ground state.", "r²SCAN puts the magnetic metals Cr, Fe and Co too low in energy beside many of their compounds, so one that has been made can seem unstable, most of all where that element is among its competing phases.", "r²SCAN can give a metal moments that are too large, or that the real one lacks, and can choose the wrong order."], "caution": "Some of these results are doubtful; see the notes after them.", "structure": {"cell": {"a": 5.026, "c": 24.656}, "sites": [["Y", "3a", 0, 0, 0], ["Hf", "3a", 0, 0, 0.126], ["Hf", "3a", 0, 0, 0.4999], ["Hf", "3a", 0, 0, 0.6234], ["Fe", "3a", 0, 0, 0.3123], ["Fe", "3a", 0, 0, 0.8126], ["Fe", "9b", 0.166, 0.834, 0.3976], ["Fe", "9b", 0.1675, 0.8325, 0.8942]], "relaxed_in": "r²SCAN", "starting_structure": "a calculated one from the Alexandria database"}, "values": {"sites": {"Y": {"Vzz_1e21_V_per_m2": -0.2, "asymmetry": 0.0}, "Hf1": {"Vzz_1e21_V_per_m2": 3.12, "asymmetry": 0.0, "Vzz_axis": "along c (towards a neighbouring Y)", "isotope": "177Hf", "quadrupole_coupling_size_MHz": 254, "highest_NQR_line_MHz": 54.4}, "Hf2": {"Vzz_1e21_V_per_m2": -0.8, "asymmetry": 0.0, "Vzz_axis": "along c (towards a neighbouring Hf)", "isotope": "177Hf", "quadrupole_coupling_size_MHz": 65.3, "highest_NQR_line_MHz": 14.0}, "Hf3": {"Vzz_1e21_V_per_m2": -2.67, "asymmetry": 0.0, "Vzz_axis": "along c (towards a neighbouring Hf)", "isotope": "177Hf", "quadrupole_coupling_size_MHz": 218, "highest_NQR_line_MHz": 46.6}, "Fe1": {"Vzz_1e21_V_per_m2": -5.33, "asymmetry": 0.0}, "Fe2": {"Vzz_1e21_V_per_m2": -5.89, "asymmetry": 0.0}, "Fe3": {"Vzz_1e21_V_per_m2": -5.86, "asymmetry": 0.02}, "Fe4": {"Vzz_1e21_V_per_m2": -5.24, "asymmetry": 0.06}}}, "ground_state": {"method": "r²SCAN", "program": "dft", "energy_above_hull_meV_per_atom": 32, "magnetic_order": "ferrimagnetic"}, "notes_on_the_results": {"notes": ["At Y, Fe1, Fe2, Fe3 and Fe4, a coarser mesh of k-points may change the gradient by up to a quarter, or by 0.04 × 10²¹ V/m² where it is small."]}, "run_times": {"this_property": ["r²SCAN single point with electric field gradients, 2 runs (12 atoms, spin-polarised): 60 s (500 k-points) and 2.0 min (1,323 k-points) on 16 vCPUs (AMD EPYC)."]}}